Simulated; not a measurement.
{"formula": "Ca2CoRu3B4", "space_group": "P-4m2", "property": "vacancy", "of": {"defect": "B vacancy", "site": ["B", "2g", 0, 0.5, 0.936], "charge": 0}, "method": {"name": "r²SCAN supercell, relaxed in a fixed cell", "program": "dft", "known_error": "In 25 pure metals the vacancy's energy was 0.3 eV from the measured one on average and up to 1.1 eV off; no alloy or metallic compound was checked, and of magnetic compounds only two oxides, whose O vacancies were 0.3 and 0.9 eV too high."}, "notes": ["It is in a supercell of 80 atoms that repeats every 11.0 Å.", "In the compound the chemical potential of B is at most its element's, and wherever it is lower, the vacancy costs less by as much.", "An element's sites are numbered in the order in which the structure lists them.", "The remaining notes are on the crystal's structure and ground state.", "r²SCAN puts the magnetic metals Cr, Fe and Co too low in energy beside many of their compounds, so one that has been made can seem unstable, most of all where that element is among its competing phases."], "caution": "Some of these results are doubtful; see the notes after them.", "structure": {"cell": {"a": 3.892, "c": 9.791}, "sites": [["Ca", "2g", 0, 0.5, 0.2453], ["Co", "1a", 0, 0, 0], ["Ru", "1b", 0.5, 0.5, 0], ["Ru", "1c", 0.5, 0.5, 0.5], ["Ru", "1d", 0, 0, 0.5], ["B", "2g", 0, 0.5, 0.5699], ["B", "2g", 0, 0.5, 0.936]], "relaxed_in": "r²SCAN", "starting_structure": "a calculated one, made by putting other elements into a structure from the Materials Project or the Crystallography Open Database and relaxing it with the learned potential PET-OMat"}, "values": {"formation_energy_with_its_atom_put_in_its_element_eV": 2.26, "the_same_with_no_atom_moved_eV": 2.44, "element_as": "α-rhombohedral B (space group R-3m)", "change_of_net_moment_muB": null}, "ground_state": {"method": "r²SCAN", "program": "dft", "energy_above_hull_meV_per_atom": 27, "magnetic_order": "none"}, "notes_on_the_results": {"notes": ["Of the sites that DFT relaxed, the cheapest is B2.", "Relaxing moves the nearest atoms: 2 Co by 0.13 Å outwards; 2 Ru by 0.01 Å inwards.", "A learned potential (PET-OMat) gave DFT its first guesses, and found no other low minimum by pushing the atoms around this vacancy. Also relaxed: B1, 0.66 eV higher (its largest move is Ru's 0.19 Å). That comparison is only on the relaxation's coarser k-points.", "It came out with a moment of 1.3 μB, which isn't settled, since r²SCAN gives false moments to some non-magnetic metals."]}, "run_times": {"this_property": ["The learned potential PET-OMat, relaxations of a supercell with a vacancy (79 atoms, 2 defect positions): 38 s on 16 vCPUs (Intel Xeon).", "r²SCAN relaxation in a fixed cell, 5 runs (16 k-points): from 35 s (80 atoms, 5 steps) to 5.8 min (79 atoms, spin-polarised, 10 steps) on 16 vCPUs, summing to 11 min.", "r²SCAN single point, 9 runs (79 atoms, spin-polarised): from 58 s (16 k-points) to 6.1 min (147 k-points) on 16 vCPUs, summing to 22 min.", "r²SCAN single point, 2 runs (10 atoms): 13 s (128 k-points) and 44 s (1,176 k-points) on 4 vCPUs (Intel Xeon).", "Together these used 9.0 vCPU-hours.", "Its runs, timed or not, include those on the perfect crystal, but not any shared ones behind its element's energy."]}}